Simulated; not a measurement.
{"formula": "CoNi4Rh4", "space_group": "I4/mmm", "property": "plasma frequency and Fermi velocity", "method": {"name": "r²SCAN", "program": "The DFT code and BoltzTraP2 26.3.1", "known_error": "In our tests on 28 metals, its plasma frequencies missed the measured ones by 13% in the median and were mostly too high, most of all in the magnets Fe and FeSn, at 1.7 and 2.6 times the measured."}, "notes": ["BoltzTraP2 interpolated the bands from 1170 irreducible k-points. The sums over the Fermi surface are at 300 K, without spin–orbit coupling. The plasma frequency is Drude's, unscreened. All electrons are taken to have one mean free path λ, which isn't calculated. Correlations that make electrons heavier are left out.", "These are the figures of the magnetic order that is given, and can change much with that order.", "The remaining notes are on the crystal's structure and ground state.", "r²SCAN puts the magnetic metals Cr, Fe and Co too low in energy beside many of their compounds, so one that has been made can seem unstable, most of all where that element is among its competing phases.", "r²SCAN can give a metal moments that are too large, or that the real one lacks, and can choose the wrong order."], "caution": "The crystal's structure or ground state is in some doubt; see the notes after the results.", "values": {"plasma_frequency_eV": 5.32, "rms_fermi_velocity_1e5_m_per_s": 3.48, "resistivity_times_mean_free_path_1e-16_ohm_m2": 7.63, "lowest_plasma_frequency_eV": 5.16, "highest_plasma_frequency_eV": 5.63, "resistivity_times_mean_free_path_along_best_axis_1e-16_ohm_m2": 6.76, "resistivity_times_mean_free_path_along_worst_axis_1e-16_ohm_m2": 8.16, "spin_polarisation_of_current_percent": 39}, "structure": {"cell": {"a": 7.723, "c": 3.692}, "sites": [["Co", "2a", 0, 0, 0], ["Ni", "8h", 0.3368, 0.3368, 0], ["Rh", "8i", 0.3246, 0, 0]], "relaxed_in": "r²SCAN", "starting_structure": "a calculated one from the Alexandria database"}, "ground_state": {"method": "r²SCAN", "program": "dft", "energy_above_hull_meV_per_atom": 22, "magnetic_order": "ferromagnetic"}, "notes_on_the_results": {"notes": ["The plasma frequency is 5.16 eV in the ab plane and 5.63 along c, with a root mean square of 5.32.", "The resistivity times λ is 8.16 × 10⁻¹⁶ Ω m² in the ab plane and 6.76 along c, with a harmonic mean of 7.63.", "The mean plasma frequency is 4.43 eV for the majority spin and 2.94 eV for the minority spin, which add in squares. In these sums the two spins have 0.31 and 0.78 states per eV and atom, with root-mean-square velocities of 5.43 and 2.27 × 10⁵ m/s. With one relaxation time, the current's spin polarisation is 39%, in favour of the majority spin.", "The remaining notes are on the crystal's structure and ground state.", "The ground state leaves out spin–orbit coupling, which is strong on Rh, and can change or remove the moments, and with them the order and any gap."]}, "run_times": {"this_property": ["r²SCAN single point with band energies, 10 runs (9 atoms, 1,029 k-points, spin-polarised): from 18 s (bands at 78 k-points) to 40 s (bands at 320 k-points) on 16 vCPUs (AMD EPYC), summing to 4.2 min.", "BoltzTraP2, band interpolation and Boltzmann transport, 4 runs (9 atoms, 23 bands): from 28 s (78 irreducible k-points) to 47 s (1,170 irreducible k-points) on 4 vCPUs (AMD EPYC), summing to 2.2 min.", "Together these used 75 vCPU-minutes."]}}